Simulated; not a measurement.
{"formula": "Na3PaPu3Te8", "space_group": "R-3m", "property": "band gap", "method": {"name": "HSE06, without phonons or spin–orbit coupling", "program": "dft", "known_error": "We have no test on such magnets, and in our tests on four magnetic dioxides of actinides HSE06 missed the measured gap by 0.3 eV on average."}, "notes": ["Whether the gap is direct is judged in the zone of the magnetic cell, which is twice as large as the crystal's primitive cell and folds its bands.", "Spin–orbit coupling, which is left out, splits a partly filled f shell, and may change this gap markedly.", "The remaining notes are on the crystal's structure and ground state.", "Few compounds of Pa have been made, so a missing competing phase is likelier than usual.", "A partly filled 5f shell has several states in r²SCAN, and a calculation can end in one that is up to 0.1 eV per atom above the lowest, with another gap and another ranking of the magnetic orders.", "The ground state's moments on protactinium and plutonium are the spins alone, without the orbital moments that spin–orbit coupling brings. The real moments on protactinium and plutonium, and their order, may be quite different, or they may vanish.", "r²SCAN+rVV10 can choose the wrong magnetic order, or give one to a crystal that really has none."], "caution": "Some of these results are doubtful; see the notes after them.", "structure": {"cell": {"a": 8.992, "c": 22.039}, "sites": [["Na", "9d", 0.5, 0, 0.5], ["Pa", "3a", 0, 0, 0], ["Pu", "9e", 0.5, 0, 0], ["Te", "6c", 0, 0, 0.2536], ["Te", "18h", 0.1643, 0.8357, 0.0792]], "relaxed_in": "r²SCAN+rVV10", "starting_structure": "a calculated one from the Alexandria database"}, "values": {"band_gap_eV": 1.93, "gap_type": "direct", "least_direct_gap_eV": 1.93, "band_gap_with_spin_orbit_eV": null}, "ground_state": {"method": "r²SCAN+rVV10", "program": "dft", "energy_above_hull_meV_per_atom": 9, "band_gap_eV": 0.25, "band_gap_with_spin_orbit_eV": 0.2, "magnetic_order": "antiferromagnetic", "kind_of_order_is_decided_in_this_method": false}, "notes_on_the_results": {"notes": ["HSE06's state is the lower of two that were found with the d or f orbitals filled differently, by 41 meV per atom.", "HSE06 with spin–orbit coupling isn't set up here for magnets. The change that the coupling makes in r²SCAN+rVV10 would leave a gap of 1.89 eV, but what it does to this partly filled shell there needn't hold in HSE06.", "The remaining notes are on the crystal's structure and ground state.", "The magnetic order is undecided, since the lowest states are too close to rank with confidence.", "The ground state's band edges weren't searched for again with spin–orbit coupling, so its gap with that may be too wide."]}, "run_times": {"this_property": ["HSE06 single point with band energies, 2 runs (30 atoms, 4 k-points, bands at 2 k-points, spin-polarised): 10 to 42 min each on 32 vCPUs (Intel Xeon).", "PBEsol+U single point, 2 runs (30 atoms, 4 k-points, spin-polarised): 25 to 56 s each on 4 vCPUs (AMD EPYC).", "PBEsol+U single point, 4 runs (30 atoms, 4 k-points, spin-polarised): 2.3 to 7.8 min each on 16 vCPUs, summing to 20 min.", "PBEsol+U search for the lowest filling of the orbitals (30 atoms, 4 k-points, spin-polarised, light settings): 2.8 min on 16 vCPUs (AMD EPYC).", "PBEsol+U single point, with its SCF unconverged, 8 runs (30 atoms, 4 k-points, spin-polarised): 3.8 to 7.6 min each on 4 vCPUs (AMD EPYC), summing to 44 min.", "Together these used 37 vCPU-hours."]}}